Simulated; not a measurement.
{"formula": "La8Pd5Pt", "space_group": "I-4", "property": "Bader charges", "method": {"name": "r²SCAN, with Bader's analysis of the density", "program": "our DFT code", "known_error": "In our tests on over 100 crystals, our DFT code's and VASP's mean charges of an element differed by 0.01 e in the median, and by about 0.3 e at most, in perchlorates, where our DFT code's match a calculation with all the electrons."}, "notes": ["A Bader charge is not an oxidation state: in a salt it's usually smaller, and in an alloy it also counts how the atoms share the space.", "Our own script averages the atoms' charges, and gives any maximum of the density on a bond between two like atoms of a non-metal or metalloid to those atoms.", "Electrons between the atoms, as in an electride, count as an atom's unless the density has a maximum there.", "The values leave out spin–orbit coupling."], "structure": {"cell": {"a": 9.18, "c": 9.202}, "sites": [["La", "8g", 0.0535, 0.3085, 0.9339], ["La", "8g", 0.0581, 0.1969, 0.3194], ["Pd", "2a", 0, 0, 0], ["Pd", "8g", 0.1221, 0.2491, 0.6279], ["Pt", "2c", 0, 0.5, 0.25]], "relaxed_in": "r²SCAN", "starting_structure": "a calculated one from the Alexandria database"}, "values": {"mean_charges_e": {"La": 1.29, "Pd": -1.67, "Pt": -1.98}, "mean_basin_volumes_Å3": {"La": 24.5, "Pd": 31.6, "Pt": 33.4}}, "ground_state": {"method": "r²SCAN", "program": "our DFT code", "energy_above_hull_meV_per_atom": 28, "magnetic_order": "none"}, "run_times": {"this_property": ["Our DFT code, r²SCAN single point with Bader charges (14 atoms, 256 k-points): 28 s on 16 vCPUs (AMD EPYC)."]}}